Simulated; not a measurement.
{"formula": "La6AmO12", "space_group": "R-3", "property": "refractive index and optical absorption", "method": {"name": "r²SCAN by independent particles, moved to HSE06's gap, without excitons, local fields, phonons or spin–orbit coupling", "program": "dft", "known_error": "We have no test on magnets, and in our tests on 54 other crystals with direct gaps over 1.2 eV, it missed the refractive index measured below the gap by 3% on average."}, "notes": ["Spin–orbit coupling, which is left out, splits a partly filled f shell, and may change the gap and this spectrum markedly.", "The onsets share the error of HSE06's gap. We have no test on such magnets, and in our tests on four magnetic dioxides of actinides HSE06 missed the measured gap by 0.3 eV on average.", "The remaining notes are on the crystal's structure and ground state.", "Nearly all the compounds of Am from which the hull is built are copies of like elements' compounds, so a missing competing phase is likelier than usual.", "A partly filled 5f shell has several states in r²SCAN, and a calculation can end in one that is up to 0.1 eV per atom above the lowest, with another gap and another ranking of the magnetic orders. In our tests against measurement, r²SCAN bound trivalent americium too weakly, by about 0.8 eV for each Am atom, and tetravalent by 0.4. So it can make americium divalent where it really isn't.", "r²SCAN puts the filled 5f levels of americium too high and the empty ones too low, so the real gap may be much wider than r²SCAN's, as it was by 1.5 to 2 eV in our tests of three dioxides.", "r²SCAN can choose the wrong magnetic order, or give one to a crystal that really has none."], "caution": "Some of these results are doubtful; see the notes after them.", "structure": {"cell": {"a": 10.436, "c": 10.015}, "sites": [["La", "18f", 0.0447, 0.254, 0.6465], ["Am", "3a", 0, 0, 0], ["O", "18f", 0.0359, 0.2264, 0.4035], ["O", "18f", 0.0423, 0.1893, 0.8933]], "relaxed_in": "r²SCAN", "starting_structure": "a guess, made by putting other elements into another crystal's structure, with its cell estimated from like compounds, by learned potentials and a fit to DFT's volumes"}, "values": {"refractive_index_at_long_wavelengths": 2.1, "electronic_permittivity": 4.43, "refractive_index_at_589_nm": 2.27, "refractive_index_at_589_nm_by_polarisation": {"across c": 2.31, "along c": 2.18}, "birefringence_at_long_wavelengths": 0.068, "birefringence_at_589_nm": 0.136, "abbe_number": null, "onset_of_direct_absorption_at_1_per_μm_eV": 2.18, "onset_above_band_gap_eV": 0.19, "onset_of_direct_absorption_at_10_per_μm_eV": 3.92, "direct_absorption_at_589_nm_per_μm": 0.0072, "efficiency_of_an_ideal_solar_cell_0.5_μm_thick_by_direct_absorption_percent": 17.5}, "ground_state": {"method": "r²SCAN", "program": "dft", "energy_above_hull_meV_per_atom": 0, "magnetic_order": "antiferromagnetic", "kind_of_order_is_decided_in_this_method": false}, "notes_on_the_results": {"notes": ["Every transition is moved up by 1.35 eV, which makes the least direct gap 1.99 eV, as in HSE06. That is also its band gap.", "The transition across r²SCAN's least direct gap is forbidden or nearly so: its Kane energy 2|p|²/m is under 0.01 eV. No transition at that point up to 3.0 eV higher has a mean Kane energy of 1 eV.", "The polarisations' onsets lie close together: their spread, from where one reaches 1 per μm to where all do, is 0.03 eV.", "Up to 9 eV, the mean ε₂, smoothed by 0.1 eV, has peaks of 1.0 at 2.9 eV, 2.9 at 6.1 eV and 4.7 at 7.9 eV.", "Light of 589 nm lies above the direct gap, so the index there is the real part of a complex one, which we haven't tested and which can change fast with the wavelength. The mean index doesn't rise from 656 nm to 486, where it is 2.21 and 2.20, so it has no Abbe number.", "Sunlight (AM1.5G) offers 14.8 mA/cm² above the band gap of 1.99 eV, of which a film 500 nm thick on a mirror, with no reflection at its front, absorbs 11.3. With only the radiative loss of a perfect absorber with that gap, a film's efficiency would be 17.5%. That is as uncertain as the absorption near the edge.", "The shift exceeds the gap that it corrects, so the strength of the absorption near the edge is uncertain. Where that absorption is strong, the index is uncertain too, even at long wavelengths. In a magnet one shift for all transitions is crude, and those within an ion's own shell, which colour many such crystals, are missing. With Am, spin–orbit coupling could lower the edge by anything from almost nothing to about 1.2 eV, and no value from this spectrum is corrected for that. If p, d or f levels of Am form a band edge, spin–orbit coupling mixes them, which can brighten a weak or forbidden transition, though not one that parity forbids. r²SCAN misplaces the f levels of La and Am, so the transitions from or to them are unreliable.", "The remaining notes are on the crystal's structure and ground state.", "The ground state's moments on americium are the spins alone, without the orbital moments that spin–orbit coupling brings. The real moments on americium, and their order, may be quite different, or they may vanish.", "The magnetic order is undecided, since the lowest states are too close to rank with confidence.", "The gap depends on the order: in r²SCAN and on the same k-points, another state, with a net moment of 3.0 μB per formula unit, has a gap that is 0.08 eV narrower.", "The ground state's band edges weren't searched for again with spin–orbit coupling, so its gap with that may be too wide."]}, "run_times": {"this_property": ["HSE06 single point with band energies (38 atoms, 16 k-points, bands at 2 k-points, spin-polarised): 13 min on 32 vCPUs (Intel Xeon).", "PBEsol+U single point, 2 runs (38 atoms, 9 k-points, spin-polarised): 60 to 93 s each on 4 vCPUs (Intel Xeon).", "PBEsol+U search for the lowest filling of the orbitals (38 atoms, 9 k-points, spin-polarised, light settings): 15 min on 4 vCPUs (Intel Xeon).", "HSE06 single point (38 atoms, 16 k-points, spin-polarised): 14 min on 16 vCPUs (Intel Xeon).", "r²SCAN single point with independent-particle optics, 2 runs (38 atoms, 72 k-points, spin-polarised): 69 s (1 k-point for the optics, 219 empty bands) and 3.1 h (295 empty bands, k·p interpolation between the k-points) on 16 vCPUs (Intel Xeon).", "Together these used 61 vCPU-hours."]}}